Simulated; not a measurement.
{"formula": "InP", "space_group": "P6_3mc", "property": "point defect", "of": {"defect": "interstitial H"}, "method": {"name": "HSE06 supercell at one k-point, with the atoms held where r²SCAN+rVV10 left them after a search in PBEsol, and corrected for its size", "program": "VASP 6.6.1, with our DFT code for the band gap and the permittivities, and pydefect 0.10.1 for the correction", "known_error": "Hydrogen's levels were 0.09 eV from measured ones on average in eight semiconductors."}, "notes": ["Charges from +1 to −1 were calculated, in a supercell of 48 atoms whose images lie 10.8 Å apart. There, at one mean-value k-point, away from Γ, VASP relaxed twelve defect structures with PBEsol, and then, with r²SCAN+rVV10, the best at each charge that the defect held. A relaxation stops, often at its first step in the second functional, once it is predicted to gain under 4 meV more in the first or 8 meV in the second, and that gain is counted. One that runs out of steps may have up to 50 meV left. The size correction (after Kumagai and Oba) uses a static permittivity of 11.8 to 12.5 by axis.", "Only the nearest neighbours are listed, so longer bonds may be left out.", "The remaining notes are on the crystal's structure and ground state.", "The gap in r²SCAN+rVV10 is typically 20 to 30% too narrow, by our tests."], "caution": "Some of these results are doubtful; see the notes after them.", "values": {"host_band_gap_eV": 1.48, "stable_charges": [1, -1], "transition_levels": [{"charges": "+1/-1", "above_valence_band_eV": 1.26, "below_conduction_band_eV": 0.22}]}, "structure": {"cell": {"a": 4.155, "c": 6.82}, "sites": [["In", "2b", "1/3", "2/3", 0], ["P", "2b", "1/3", "2/3", 0.3745]], "relaxed_in": "r²SCAN+rVV10", "starting_structure": "a calculated one from the Open Quantum Materials Database"}, "ground_state": {"method": "r²SCAN+rVV10", "program": "our DFT code", "energy_above_hull_meV_per_atom": 0, "magnetic_order": "none"}, "notes_on_the_results": {"notes": ["VASP then ran HSE06 on three of the defect's structures and on the perfect cell, with the atoms held. Those are the states that were stable in r²SCAN or might become so, and the hybrid hasn't tested any other charge. The valence-band top is the perfect cell's highest level, moved by r²SCAN's step from its k-point to the true top, and the gap of 1.5 eV is HSE06's by our DFT code.", "As the Fermi level rises through the gap, the defect's charge goes from +1 to −1. (+1/−1) lies 1.26 eV above the valence-band top and 0.22 eV below the conduction-band bottom. It takes more than one electron at once (negative U), and there the charge 0 lies 0.21 eV higher by a hydrogen-like estimate.", "Counting from the valence-band top, the study from r²SCAN+rVV10's energies, in the same gap, has (+1/−1) at 1.14 eV.", "At a charge of +1, it has 1 P at 1.42 Å. At a charge of −1, it has 2 In at 2.07 to 2.10 Å.", "Another form of this crystal is 5 meV per atom lower, so this one may be unstable to a distortion that this supercell can't hold."]}, "run_times": {"this_property": ["Our DFT code, r²SCAN single point, 2 runs (4 atoms): 5 s (144 k-points) and 6 s (486 k-points) on 4 vCPUs (AMD EPYC).", "Our DFT code, r²SCAN single point with band energies, 3 runs (4 atoms): from 6 s (245 k-points, bands at 4 k-points) to 9 s (144 k-points, bands at 3 k-points) on 4 vCPUs, summing to 23 s.", "Our DFT code, HSE06 single point (4 atoms, 196 k-points): 13 s on 16 vCPUs (AMD EPYC).", "Our DFT code, r²SCAN DFPT Γ-point phonons, permittivity and Born charges with their ground state (4 atoms, 320 k-points, 847-point k-mesh for the density and further k-points of its own for the field's response): 73 s on 4 vCPUs (AMD EPYC).", "pydefect, finite-size charge corrections, 18 runs: 2 to 4 s each on 4 vCPUs, summing to 40 s.", "Its runs, timed or not, include those on the perfect crystal, and the semilocal search for the defect's structures."]}}